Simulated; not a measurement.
{"formula": "Ni3Sb(PO4)4", "space_group": "Pm", "property": "magnetic moments under pressure", "method": {"name": "r²SCAN+U (U = 2.4 eV on Ni), from cells of slightly less and more volume with the shape and atoms relaxed, at 0 K", "program": "dft", "known_error": "In our tests of r²SCAN on three strongly magnetic metals, the net moment's fall with pressure was within 12% of the measured one in two of them, but three times too small in YFe₂, and in 29 crystals whose d ln m/d ln V was 1 or more, another meta-GGA found no magnetic order in half, and typically differed by a factor of two in the rest."}, "notes": ["The values leave out spin–orbit coupling.", "The remaining notes are on the crystal's structure and ground state.", "r²SCAN+U can choose the wrong magnetic order, or give one to a crystal that really has none."], "caution": "The crystal's structure or ground state is in some doubt; see the notes after the results.", "structure": {"cell": {"a": 4.767, "b": 5.727, "c": 9.745, "beta": 89.77}, "sites": [["Ni", "1a", 0, 0, 0], ["Ni", "1a", 0.3675, 0, 0.5079], ["Ni", "1b", 0.5054, 0.5, 0.9661], ["Sb", "1b", 0.8776, 0.5, 0.4506], ["P", "1a", 0.56, 0, 0.8245], ["P", "1a", 0.834, 0, 0.3103], ["P", "1b", 0.0584, 0.5, 0.1368], ["P", "1b", 0.3034, 0.5, 0.6464], ["O", "1a", 0.1396, 0, 0.3421], ["O", "1a", 0.2417, 0, 0.8429], ["O", "1a", 0.6057, 0, 0.6691], ["O", "1a", 0.7547, 0, 0.1634], ["O", "1b", 0.1372, 0.5, 0.2979], ["O", "1b", 0.2641, 0.5, 0.7954], ["O", "1b", 0.6167, 0.5, 0.6054], ["O", "1b", 0.7453, 0.5, 0.133], ["O", "2c", 0.1455, 0.2966, 0.5658], ["O", "2c", 0.2085, 0.29, 0.0701], ["O", "2c", 0.6792, 0.211, 0.3915], ["O", "2c", 0.7092, 0.21, 0.8948]], "relaxed_in": "r²SCAN+U (U = 2.4 eV on Ni)", "starting_structure": "a calculated one from the Alexandria database"}, "values": {"log_moment_slope_with_log_volume": 0.39, "hydrostatic_bulk_modulus_GPa": 66.0}, "ground_state": {"method": "r²SCAN+U", "program": "dft", "energy_above_hull_meV_per_atom": 101, "magnetic_order": "ferromagnetic", "kind_of_order_is_decided_in_this_method": false}, "notes_on_the_results": {"notes": ["With 2% less and more volume (steps of 0.02 in ln V), and the shape and atoms relaxed, in the same magnetic order, the pressure changes by +1.38 and −1.26 GPa, which is a bulk modulus of 66.0 GPa. Each 1% of volume changes a by 0.32%, b by 0.36% and c by 0.33%, and the angles too.", "The integral of the spin density's size, which is 0.25 μB per atom, changes by −0.75% when squeezed and by +0.79% when stretched, so d ln m/d ln V is 0.39. The net moment doesn't change.", "The remaining notes are on the crystal's structure and ground state.", "The magnetic order is undecided, since the lowest states are too close to rank with confidence.", "The crystal comes out as a metal with its U, which suits insulators: a U favours moments, and an order of charges or orbitals that would open a gap can be missed."]}, "run_times": {"this_property": ["r²SCAN+U relaxation in a fixed cell, 7 runs (24 atoms, 336 k-points, spin-polarised): from 2.8 min (2 steps) to 12 min (8 steps) on 16 vCPUs (Intel Xeon), summing to 50 min."]}}